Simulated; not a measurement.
{"formula": "MgCo2F6", "space_group": "R3", "property": "refractive index and optical absorption", "method": {"name": "r²SCAN+U by independent particles, moved to HSE06's gap, without excitons, local fields, phonons or spin–orbit coupling", "program": "dft", "known_error": "We have no test on magnets, and in our tests on 54 other crystals with direct gaps over 1.2 eV, it missed the refractive index measured below the gap by 3% on average."}, "notes": ["In a magnet one shift for all transitions is crude, and those within an ion's own shell, which colour many such crystals, are missing.", "The onsets share the error of HSE06's gap. In our tests on 44 magnetic insulators of 3d metals, HSE06 missed the measured gap, mostly an edge of absorption, by 0.7 eV on average, and was usually too wide.", "The remaining notes are on the crystal's structure and ground state.", "In our tests on five chlorides and bromides, the gap in r²SCAN with a U was up to 1.5 eV too narrow. We have tested no fluoride, whose gap may be several eV too narrow.", "r²SCAN+U can choose the wrong magnetic order, or give one to a crystal that really has none."], "caution": "Some of these results are doubtful; see the notes after them.", "values": {"refractive_index_at_long_wavelengths": 1.47, "electronic_permittivity": 2.15, "refractive_index_at_589_nm": 1.47, "refractive_index_at_589_nm_by_polarisation": {"across c": 1.48, "along c": 1.47}, "birefringence_at_long_wavelengths": 0.003, "birefringence_at_589_nm": 0.003, "abbe_number": 76, "onset_of_direct_absorption_at_1_per_μm_eV": 5.58, "onset_above_band_gap_eV": 0.78, "onset_of_direct_absorption_at_10_per_μm_eV": 7.3, "direct_absorption_at_589_nm_per_μm": 0, "efficiency_of_an_ideal_solar_cell_0.5_μm_thick_by_direct_absorption_percent": 0.0}, "structure": {"cell": {"a": 5.224, "c": 13.947}, "sites": [["Mg", "3a", 0, 0, 0], ["Co", "3a", 0, 0, 0.3029], ["Co", "3a", 0, 0, 0.5052], ["F", "9b", 0.0275, 0.3444, 0.5808], ["F", "9b", 0.0648, 0.7131, 0.0706]], "relaxed_in": "r²SCAN+U (U = 2.3 eV on Co)", "starting_structure": "a calculated one from the Alexandria database"}, "ground_state": {"method": "r²SCAN+U", "program": "dft", "energy_above_hull_meV_per_atom": 90, "magnetic_order": "antiferromagnetic"}, "notes_on_the_results": {"notes": ["Every transition is moved up by 1.13 eV, which makes the least direct gap 4.80 eV, as in HSE06. That is also its band gap.", "The transition across r²SCAN+U's least direct gap is forbidden or nearly so: its Kane energy 2|p|²/m is under 0.01 eV. No transition at that point up to 3.0 eV higher has a mean Kane energy of 1 eV.", "Direct absorption that is under 1 per μm, but can still matter in a thick piece, begins at the least direct gap of 4.80 eV.", "Some polarisation reaches 1 per μm at 5.56 eV, but from 5.65 to 5.89 eV none does, and only at 6.04 eV do they all. By axis, it is first reached at 5.56 eV across c and 5.89 eV along c. In between, the strongest absorption falls back to 0.00 per μm, at 5.72 eV.", "Up to 12 eV, the mean ε₂, smoothed by 0.1 eV, has peaks of 0.54 at 8.1 eV and 1.5 at 9.7 eV.", "A weaker band lies below the main absorption, and the onset at 1 per μm may be either's."]}, "run_times": {"this_property": ["HSE06 single point (18 atoms, 32 k-points, spin-polarised): 23 s on 16 vCPUs (AMD EPYC).", "r²SCAN+U single point with independent-particle optics (18 atoms, 196 k-points, 156 bands, k·p interpolation between the k-points, spin-polarised): 54 s on 16 vCPUs (AMD EPYC).", "r²SCAN+U single point with independent-particle optics (18 atoms, 196 k-points, 1 k-point for the optics, 50 empty bands, spin-polarised): 37 s on 16 vCPUs (AMD EPYC).", "Together these used 30 vCPU-minutes."]}}